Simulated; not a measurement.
{"formula": "Tl2ThTeO6", "space_group": "Fm-3m", "property": "Bader charges", "method": {"name": "r²SCAN, with Bader's analysis of the density", "program": "our DFT code", "known_error": "In our tests on over 100 crystals, our DFT code's and VASP's mean charges of an element differed by 0.01 e in the median, and by about 0.3 e at most, in perchlorates, where our DFT code's match a calculation with all the electrons."}, "notes": ["A Bader charge is not an oxidation state: in a salt it's usually smaller, and in an alloy it also counts how the atoms share the space.", "Our own script averages the atoms' charges, and gives any maximum of the density on a bond between two like atoms of a non-metal or metalloid to those atoms.", "The values leave out spin–orbit coupling.", "The remaining notes are on the crystal's structure and ground state.", "The gap in r²SCAN is typically 20 to 30% too narrow, by our tests."], "structure": {"cell": {"a": 8.509}, "sites": [["Tl", "8c", 0.25, 0.25, 0.25], ["Th", "4a", 0, 0, 0], ["Te", "4b", 0.5, 0.5, 0.5], ["O", "24e", 0.2719, 0, 0]], "relaxed_in": "r²SCAN", "starting_structure": "a calculated one from the Alexandria database"}, "values": {"mean_charges_e": {"Tl": 0.75, "Th": 2.8, "Te": 3.44, "O": -1.29}, "mean_basin_volumes_Å3": {"Tl": 24.0, "Th": 17.4, "Te": 8.5, "O": 13.3}}, "ground_state": {"method": "r²SCAN", "program": "our DFT code", "energy_above_hull_meV_per_atom": 31, "magnetic_order": "none"}, "run_times": {"this_property": ["Our DFT code, r²SCAN single point with Bader charges (10 atoms, 6×6×6 k-mesh): 15 s on 4 vCPUs (Intel Xeon)."]}}